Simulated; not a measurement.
{"formula": "C4H18Cl6Hg3N2O2S2", "space_group": "P-1", "property": "band gap", "method": {"name": "HSE06, without phonons or spin–orbit coupling, but for the values that name the coupling", "program": "dft"}, "notes": ["The change that spin–orbit coupling makes to the gap is from HSE06 made self-consistent with it.", "Coordinates of k are in the reciprocal axes of the conventional cell."], "values": {"band_gap_eV": 4.05, "gap_type": "indirect", "valence_top_at": "zone-boundary point k = (0, 0, 0.5)", "conduction_bottom_at": "Γ", "least_direct_gap_eV": 4.17, "least_direct_gap_at": "Γ", "band_gap_with_spin_orbit_eV": 4.03, "least_direct_gap_with_spin_orbit_eV": 4.14}, "structure": {"cell": {"a": 6.81, "b": 8.608, "c": 8.865, "alpha": 110.48, "beta": 102.06, "gamma": 99.38}, "sites": [["N", "2i", 0.1586, 0.6995, 0.462], ["H", "2i", -0.009, 0.6675, 0.1094], ["H", "2i", 0.0222, 0.668, 0.4928], ["H", "2i", 0.1305, 0.9387, 0.4697], ["H", "2i", 0.1701, 0.3378, 0.7591], ["H", "2i", 0.1865, 0.5883, 0.3883], ["H", "2i", 0.2714, 0.3005, 0.3974], ["H", "2i", 0.2871, 0.8487, 0.3459], ["H", "2i", 0.2822, 0.7547, 0.5704], ["H", "2i", 0.3453, 0.4162, 0.5861], ["Hg", "1a", 0, 0, 0], ["Hg", "2i", 0.5024, 0.2509, 0.0009], ["C", "2i", 0.045, 0.2563, 0.7778], ["C", "2i", 0.1431, 0.8206, 0.3773], ["O", "2i", 0.2314, 0.3844, 0.4843], ["S", "2i", 0.1571, 0.0879, 0.811], ["Cl", "2i", 0.1348, 0.6812, 0.849], ["Cl", "2i", 0.4098, 0.1058, 0.2443], ["Cl", "2i", 0.4135, 0.5477, 0.1905]], "relaxed_in": "r²SCAN+rVV10", "starting_structure": "a measured one from the Crystallography Open Database"}, "ground_state": {"method": "r²SCAN+rVV10", "program": "dft", "energy_above_hull_meV_per_atom": 63, "band_gap_eV": 3.2, "band_gap_with_spin_orbit_eV": 3.18, "magnetic_order": "none"}, "notes_on_the_results": {"on_the_method": {"known_error": "In our tests on crystals other than halides to which it gave 4 to 6 eV, HSE06 missed 14 measured band gaps by 0.4 eV on average, nearly always too narrow, and 28 edges of absorption by as much, either way."}}, "run_times": {"this_property": ["HSE06 single point with band energies, 2 runs (37 atoms, 12 k-points): 23 s (bands at 1 k-point) and 65 s (bands at 7 k-points) on 16 vCPUs.", "HSE06+SOC single point with band energies (37 atoms, 12 k-points, bands at 1 k-point): 3.9 min on 32 vCPUs (AMD EPYC).", "Together these used 2.4 vCPU-hours."]}}